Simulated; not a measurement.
{"formula": "Sc4CoAl3", "space_group": "P4/mmm", "property": "optical response and colour of a metal", "method": {"name": "r²SCAN", "program": "dft", "known_error": "In our tests on 21 metals, its reflectance near 633 nm missed the measured one by 4 percentage points in the median, but by 19 to 28 in copper, TiN and AuAl₂, and in an earlier test by 38 in VN."}, "notes": ["The spectrum is that of independent particles, without local fields or spin–orbit coupling. The free electrons' damping isn't calculated, but taken as 0.1 eV. The transitions between bands are smeared by 0.1 eV, and their lifetimes, which would smooth peaks and dips, are left out.", "A reflectance is a flat surface's at normal incidence, and the colour is that of its mirror reflection in daylight. They and ε are means over polarisations. The film is free-standing and has that mean ε, and the sunlight is AM1.5G. The sphere is far smaller than the wavelength, and a value for a range is a mean over photon energy.", "These are the figures of the magnetic order that is given, and can change much with that order. The plasma energy and colour can be far off if the moments are false.", "The lowest plasmon is taken as the first energy at which ε₁ rises through zero with an ε₂ under 2, or under 5 if that zero is sharp. The strongest peak of energy loss can lie far higher. Over 8 eV ε₁ often grazes zero, so the plasmon can be many eV wide, and another zero could have counted. Its energy hasn't been tested against measurement.", "The remaining notes are on the crystal's structure and ground state.", "r²SCAN can give a metal moments that are too large, or that the real one lacks, and can choose the wrong order."], "caution": "The crystal's structure or ground state is in some doubt; see the notes after the results.", "values": {"unscreened_plasma_energy_of_free_electrons_eV": 3.25, "least_unscreened_plasma_energy_over_polarisations_eV": 2.64, "polarisation_of_plasmon_and_onset": "across c", "lowest_plasmon_eV": 14.45, "interband_onset_eV": null, "reflectance_percent": {"450 nm": 52, "550 nm": 55, "633 nm": 53, "650 nm": 54}, "permittivity_at_633_nm": {"ε1": 4.1, "ε2": 23}, "interband_ε2": {"0.5 eV": 21, "0.75 eV": 26, "1 eV": 22, "1.25 eV": 21, "1.5 eV": 29, "2 eV": 23, "3 eV": 16, "5 eV": 6.7}, "colour_CIELAB": {"L*": 79, "a*": -2, "b*": 2, "C*": 3}, "sunlight_absorbed_by_an_opaque_piece_percent": 46, "daylight_through_a_10_nm_film_percent": 19, "width_of_hyperbolic_range_eV": 0.0, "absorption_of_a_small_sphere_in_water_um2_per_um3": {"400 to 700 nm": 13, "700 to 1350 nm": 4.0}, "mean_interband_ε2_from_800_to_2500_nm": 23}, "structure": {"cell": {"a": 3.28, "c": 13.658}, "sites": [["Sc", "2g", 0, 0, 0.1091], ["Sc", "2g", 0, 0, 0.3692], ["Co", "1c", 0.5, 0.5, 0], ["Al", "1d", 0.5, 0.5, 0.5], ["Al", "2h", 0.5, 0.5, 0.2392]], "relaxed_in": "r²SCAN", "starting_structure": "a calculated one from the Alexandria database"}, "ground_state": {"method": "r²SCAN", "program": "dft", "energy_above_hull_meV_per_atom": 0, "magnetic_order": "ferromagnetic", "kind_of_order_is_decided_in_this_method": false}, "notes_on_the_results": {"notes": ["The free electrons' plasma energy is 3.25 eV (3.5 across c and 2.6 along c). The plasmon is given for light polarised across c, where the crystal conducts best. That polarisation's ε₁ first rises through zero at 0.59 eV, but with an ε₂ of 21 that is too damped to count as a plasmon. The lowest zero that is sharp, or has little loss, is the plasmon at 14.45 eV.", "Up to 8 eV, the mean ε₂ of the transitions between bands has local peaks of 27 at 0.7 eV, 30 at 1.6 eV and 8.8 at 6.2 eV. For light polarised across c, the ε₂ of the transitions between bands is already over 1 at 0.3 eV, the lowest energy that is looked at, so no onset is given. A clear window, in which it stays under 1 just above the plasmon, is looked for only where the plasmon lies under 5 eV.", "At 633 nm, depending on the polarisation, it reflects 54% across c and 51% along c, a contrast of 3 points.", "The absorption of a small sphere of it in water has no strong, clear peak between 0.5 and 5 eV, but rises to 74 μm² per μm³ by 5 eV. The sphere's plasmon needs ε₁ near −3.5 and a small ε₂.", "From 0.34 eV to 0.58 eV, ε₁ is negative for one polarisation and positive for another, and that is the widest of several such stretches. But to count as hyperbolic it has to be larger in size than ε₂ in both, and no such range is 0.05 eV wide. Within that stretch it comes nearest at 0.54 eV, where ε is −6.2 + 20i across c and 14 + 45i along c.", "The remaining notes are on the crystal's structure and ground state.", "The magnetic order is undecided, since the lowest states are too close to rank with confidence."]}, "run_times": {"this_property": ["r²SCAN single point with independent-particle optics (8 atoms, 676 k-points, 338-point k-mesh for the optics, 107 bands, k·p interpolation between the k-points, spin-polarised): 2.7 min on 4 vCPUs (AMD EPYC)."]}}